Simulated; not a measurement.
{"formula": "Ga2SnSe4", "space_group": "Cccm", "property": "relaxed structure and formation energy", "method": {"name": "r²SCAN+rVV10", "program": "dft", "known_error": "On compounds with a large volume per atom in our tests, it missed measured formation enthalpies by 0.06 eV per atom and volumes by 1.7% on average. Its competing phases and elements may have used any of our builds. Put on one zero, their energies agreed within 0.13 meV per atom in nine of ten, but about one magnetic run in fifty ended in another state."}, "notes": ["A learned potential took the relaxation's first steps, and DFT finished it. No distortion of lower symmetry was looked for, except any that an order of spins or orbitals brings, so the crystal may be unstable against one.", "The values with spin–orbit coupling rest on a further run, with no atom moved. All the others leave it out.", "The hull is built from a list of measured and predicted phases of these elements, in the same method. Most of those were relaxed by a learned potential and then loosely by DFT, which in a few left the potential's cell as it was.", "A label such as Se1 counts that element's sites, in the structure's order.", "The formation energy is relative to α-Ga, grey Sn and trigonal Se.", "Our list of phases has no other structure of this formula, so none was compared.", "The gap in r²SCAN+rVV10 is typically 20 to 30% too narrow, by our tests."], "structure": {"cell": {"a": 6.26, "b": 10.628, "c": 10.673}, "sites": [["Ga", "8l", 0.0017, 0.2622, 0], ["Sn", "4a", 0, 0, 0.25], ["Se", "8k", 0.25, 0.25, 0.1736], ["Se", "8l", 0.2325, 0.9227, 0]], "relaxed_in": "r²SCAN+rVV10", "before_relaxation": {"source": "a calculated one from the Alexandria database", "space_group": "Cccm", "cell": {"a": 6.342, "b": 10.794, "c": 10.843}, "sites": [["Ga", "8l", 0.0017, 0.2632, 0], ["Sn", "4a", 0, 0, 0.25], ["Se", "8k", 0.25, 0.25, 0.1733], ["Se", "8l", 0.2295, 0.9223, 0]]}}, "values": {"formation_energy_eV_per_atom": -0.6, "energy_above_hull_meV_per_atom": 38, "cohesive_energy_eV_per_atom": 3.51, "band_gap_eV": 1.62, "gap_is_direct": false, "least_direct_gap_eV": 1.7, "density_g_per_cm3": 5.37, "volume_Å3_per_atom": 25.36, "magnetic_order": "none", "formation_energy_with_spin_orbit_eV_per_atom": -0.595, "band_gap_with_spin_orbit_eV": 1.59, "least_direct_gap_with_spin_orbit_eV": 1.67, "dimensions_of_bonding": 3, "is_polar": false, "nearest_neighbours_Å": {"Ga–Se": 2.4, "Sn–Se": 3.15}, "neighbours": {"Ga": "4 Se (1 at 2.40, 2 at 2.42 and 1 at 2.45 Å) [GaSe₄ tetrahedron, angles 99 to 119°]", "Sn": "8 Se (4 at 3.15 and 4 at 3.19 Å)", "Se1": "2 Ga at 2.42 Å (80° apart) and 2 Sn at 3.19 Å", "Se2": "2 Ga at 2.40 and 2.45 Å (81° apart) and 2 Sn at 3.15 Å"}, "shortest_distances_of_other_pairs_Å": {"Ga–Ga": 3.12, "Ga–Sn": 3.86}, "lowest_mixture_of_other_formulas": [{"formula": "Ga4SnSe7", "space_group": "Pc", "share_of_atoms": 0.571, "formation_energy_eV_per_atom": -0.664}, {"formula": "Ga2Sn2Se5", "space_group": "Pna2_1", "share_of_atoms": 0.429, "formation_energy_eV_per_atom": -0.604, "structure_is_by_analogy": true}], "energy_above_that_mixture_meV_per_atom": 38}, "notes_on_the_results": {"notes": ["Through its 4 Se, Ga shares edges with 2 Ga and 2 Sn, and corners with 4 Sn. Through its 8 Se, Sn shares edges with 4 Ga and 2 Sn, and corners with 8 Ga and 4 Sn.", "The relaxed crystal is itself among the listed phases, one built by analogy with a form of PbGa₂Se₄.", "No moments survive from a start with parallel spins.", "The band gap is indirect, from the zone-boundary point k = (0, 1, 0) to a point near k = (0.25, 1, 0). At their nearest, the two edges' k-points lie 0.25 Å⁻¹ apart. The least direct gap lies at a point near k = (0.24, 1, 0). Here k is in the reciprocal axes of the conventional cell."]}, "run_times": {"relaxation_and_ground_state": ["The learned potential PET-MAD, first guess at the structure, which DFT may not use (14 atoms): 10 s on 4 vCPUs (Intel Xeon).", "r²SCAN+rVV10 single point, 2 runs (14 atoms): 13 s (16 k-points) and 21 s (32 k-points, spin-polarised) on 4 vCPUs (AMD EPYC).", "r²SCAN+rVV10 relaxation, 2 runs (14 atoms): 10 s (32 k-points, 5 steps) and 11 s (108 k-points, 2 steps) on 16 vCPUs (AMD EPYC).", "r²SCAN+rVV10 single point with band energies, 2 runs (14 atoms, 32 k-points): 8 s (bands at 32 k-points) and 11 s (bands at 55 k-points) on 16 vCPUs (AMD EPYC).", "r²SCAN+rVV10+SOC single point with band energies (14 atoms, 16 k-points, bands at 12 k-points): 17 s on 16 vCPUs (AMD EPYC).", "Together these used 18 vCPU-minutes."]}}